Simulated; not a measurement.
{"formula": "LiNb3O8", "space_group": "P2_1/c", "property": "relaxed structure and formation energy", "method": {"name": "r²SCAN", "program": "dft", "known_error": "On oxides and halides in our tests, it missed measured formation enthalpies by 0.07 eV per atom and volumes by 1% on average. Its competing phases and elements may have used one too. Put on one zero, their energies agreed within 0.13 meV per atom in nine of ten, but about one magnetic run in fifty ended in another state."}, "notes": ["A learned potential took the relaxation's first steps, and DFT finished it. No distortion of lower symmetry was looked for, except any that an order of spins or orbitals brings, so the crystal may be unstable against one.", "The hull is built from a list of measured and predicted phases of these elements, in the same method. Most of those were relaxed by a learned potential and then loosely by DFT, which in a few left the potential's cell as it was.", "In our tests the cohesive energies of 22 transition metals missed by 0.4 eV per atom on average, and a compound carries its elements' errors in proportion.", "A label such as Nb1 counts that element's sites, in the structure's order.", "The formation energy is relative to bcc Li, bcc Nb and O₂ molecules.", "In a wide-gap oxide of Ti, V, Nb, Ta, Mo or W, the gap in r²SCAN is typically 0 to 15% below the measured edge of absorption, by our tests."], "caution": "Some of these results are doubtful; see the notes after them.", "values": {"formation_energy_eV_per_atom": -2.864, "energy_above_hull_meV_per_atom": 0, "cohesive_energy_eV_per_atom": 6.5, "band_gap_eV": 3.6, "gap_is_direct": false, "least_direct_gap_eV": 3.65, "density_g_per_cm3": 4.99, "volume_Å3_per_atom": 11.48, "magnetic_order": "none", "dimensions_of_bonding": 3, "is_polar": false, "nearest_neighbours_Å": {"Nb–O": 1.83, "Li–O": 2.1}, "neighbours": {"Li": "6 O at 2.10 to 2.35 Å [LiO₆ octahedron, uneven bonds, angles 76 to 106°]", "Nb1": "6 O (5 at 1.83 to 2.07 and 1 at 2.36 Å) [NbO₆ octahedron, uneven bonds, angles 74 to 106°]", "Nb2 and Nb3": "6 O at 1.83 to 2.33 Å [NbO₆ octahedron, uneven bonds, angles 75 to 107°]", "O1, O3, O7 and O8": "2 Nb at 1.86 to 2.05 Å and 1 Li at 2.10 to 2.35 Å", "O2 and O5": "3 Nb (2 at 1.91 to 2.10 and 1 at 2.33 to 2.36 Å, the nearest two 133 to 134° apart)", "O4 and O6": "2 Nb (1 at 1.83 and 1 at 2.10 to 2.14 Å) and 1 Li at 2.10 to 2.13 Å"}, "shortest_distances_of_other_pairs_Å": {"Li–Nb": 3.22, "Nb–Nb": 3.25}, "lowest_mixture_of_other_formulas": [{"formula": "Nb2O5", "space_group": "C2/c", "share_of_atoms": 0.583, "formation_energy_eV_per_atom": -2.889, "structure_is_from": "the Materials Project"}, {"formula": "LiNbO3", "space_group": "R3c", "share_of_atoms": 0.417, "formation_energy_eV_per_atom": -2.797, "structure_is_from": "the Materials Project"}], "energy_above_that_mixture_meV_per_atom": -14}, "measured": ["Measured at an unlisted temperature: a = 7.457 Å, b = 5.033 Å, c = 15.262 Å and β = 107.34° (Acta Chemica Scandinavica, 1971; COD 9015591). The relaxed volume is 0.8% larger. In the measured cell, the relaxed fractional coordinates put every atom within 0.05 Å of its measured place.", "Measured: band gap 3.76 eV (powder, diffuse reflectance).", "Measured: band gap 3.71 eV (powder, diffuse reflectance).", "Measured: band gap 3.89 eV (powder, optical absorption edge).", "Measured: volume 11.40 Å³/atom (diffraction)."], "structure": {"cell": {"a": 7.492, "b": 5.025, "c": 15.329, "beta": 107.31}, "sites": [["Li", "4e", 0.2393, 0.2425, 0.0793], ["Nb", "4e", 0.0189, 0.7416, 0.1649], ["Nb", "4e", 0.2516, 0.7452, 0.4258], ["Nb", "4e", 0.4912, 0.2333, 0.3314], ["O", "4e", 0.0003, 0.0625, 0.0986], ["O", "4e", 0.0851, 0.584, 0.7837], ["O", "4e", 0.1479, 0.0667, 0.451], ["O", "4e", 0.2364, 0.5973, 0.155], ["O", "4e", 0.279, 0.0813, 0.8451], ["O", "4e", 0.3527, 0.6031, 0.5395], ["O", "4e", 0.4143, 0.0678, 0.2177], ["O", "4e", 0.4613, 0.578, 0.8994]], "relaxed_in": "r²SCAN", "before_relaxation": {"source": "a measured one from the Crystallography Open Database", "space_group": "P2_1/c", "cell": {"a": 7.457, "b": 5.033, "c": 15.262, "beta": 107.34}, "sites": [["Li", "4e", 0.2403, 0.2327, 0.0799], ["Nb", "4e", 0.0167, 0.7424, 0.1646], ["Nb", "4e", 0.2508, 0.7451, 0.4249], ["Nb", "4e", 0.4917, 0.2304, 0.3315], ["O", "4e", 0.0005, 0.0598, 0.0989], ["O", "4e", 0.0852, 0.5886, 0.7843], ["O", "4e", 0.1472, 0.0613, 0.4515], ["O", "4e", 0.2354, 0.6, 0.1558], ["O", "4e", 0.2775, 0.0855, 0.8449], ["O", "4e", 0.3551, 0.6077, 0.5389], ["O", "4e", 0.4154, 0.0674, 0.2183], ["O", "4e", 0.4625, 0.5796, 0.8994]]}}, "notes_on_the_results": {"notes": ["Through its 6 O, Li shares edges with 2 Nb, and corners with 8 Nb. Through its 6 O, Nb1 shares edges with 2 Nb, and corners with 3 Li and 5 Nb (Nb–O–Nb 128 to 136°). Through its 6 O, Nb2 shares edges with 2 Nb, and corners with 4 Li and 4 Nb (Nb–O–Nb 129 to 135°). Through its 6 O, Nb3 shares edges with 2 Li, and corners with 1 Li and 7 Nb (Nb–O–Nb 128 to 136°).", "Another structure of this formula, one built by analogy with a form of LiTa₃O₈, in space group C2/c, lies 2 meV per atom above the crystal, which counts as a tie, and has nearly the same volume.", "The relaxed crystal is itself among the listed phases, one from the Materials Project, and the Materials Project or the COD lists a sample in its space group.", "No moments survive from a start with parallel spins.", "The band gap is indirect, from the zone-boundary point k = (0.5, 0, 0) to a point near k = (0, 0.28, 0). The least direct gap lies at Γ. Here k is in the reciprocal axes of the conventional cell."]}, "run_times": {"relaxation_and_ground_state": ["The learned potential PET-MAD, first guess at the structure, which DFT may not use (48 atoms): 13 s on 4 vCPUs (Intel Xeon).", "r²SCAN single point (48 atoms, 18 k-points, spin-polarised): 27 s on 4 vCPUs (Intel Xeon 6975P-C).", "r²SCAN single point (48 atoms, 80 k-points): 3 s on one H100 GPU.", "r²SCAN relaxation (48 atoms, 18 k-points, 6 steps): 19 s on 16 vCPUs (Intel Xeon).", "r²SCAN single point with band energies, 3 runs (48 atoms, 18 k-points): from 35 s (bands at 15 k-points) to 45 s (bands at 56 k-points) on 4 vCPUs, summing to 2.0 min.", "Together these used 16 vCPU-minutes and 3 s of an H100."]}}